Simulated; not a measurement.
{"formula": "PrNbO4", "space_group": "C2/c", "property": "lattice thermal conductivity", "of": {"temperature_K": 600}, "method": {"name": "the phonons' Boltzmann equation with three-phonon, four-phonon and isotope scattering, and wave-like tunnelling between branches, on forces from r²SCAN", "program": "Our DFT code, phono3py 4.13 and FourPhonon 1.3, with our own scripts for the force constants", "known_error": "In our test of r²SCAN near 300 K on 7 crystals with such strongly damped phonons, it was typically a factor of 1.4 from the measured value, and mostly too low."}, "notes": ["The crystal is taken as perfectly ordered, and any mixing of its elements on one kind of site, as in a solid solution, would usually lower the conductivity, and greatly if their masses differ widely.", "The conductivity is a mean over directions, for the perfect lattice as it is at 0 K, whether or not that survives to this temperature.", "The force constants were fitted to the forces in 118 randomly displaced supercells, with Born charges found by perturbation theory in our DFT code with r²SCAN.", "The strongest bonds set the cubic forces' share, which says little of a loosely held atom.", "The carriers' medians are weighted by the heat that each mode carries, and that of the free path needn't be the product of the other two. These medians follow whichever modes still carry the heat, so more scattering can raise them.", "Branches are counted from the lowest at each wavevector.", "The phonons' mesh has 770 wavevectors, and a listed mode's share of the heat is that of all its equivalent wavevectors together. The modes nearest Γ also stand for the longer waves that the mesh misses, so their shares, and those of the lowest frequencies, depend on the mesh. The four-phonon rates are sampled at random, so the lifetime and share of a mode that is scattered mostly that way can be far off.", "Tunnelling between branches is in the conductivity, and is left out of the shares of the heat and of the medians.", "The 4f levels of Pr, which scatter phonons and hold heat in a real crystal, are left out.", "An element's sites are numbered in the order in which the structure lists them.", "Wavevectors q are in the reciprocal axes of the conventional cell.", "Our tests of these vibrations against measurement had no crystal with a partly filled 4f shell in the core.", "The remaining notes are on the crystal's structure and ground state.", "Pr is calculated as trivalent, with its 4f electrons held in the core, so their moment and levels are left out. Its PAW file is pslibrary's, regenerated with an added f projector that was set by agreement with VASP.", "Pr's filled 4f level can really lie above the anions' bands, and narrow the gap greatly.", "The gap in r²SCAN is usually too narrow, unless a real 4f level lies inside it."], "caution": "Some of these results are doubtful; see the notes after them.", "values": {"conductivity_W_per_m_K": 2.0, "conductivity_by_axis_W_per_m_K": {"a": 2.1, "b": 1.7, "c": 2.2}, "isotopically_pure_conductivity_W_per_m_K": 2.0, "conductivity_in_100_nm_grains_W_per_m_K": 1.8, "conductivity_by_axis_within_one_100_nm_grain_W_per_m_K": {"a": 1.9, "b": 1.6, "c": 2.1}, "frequency_below_which_heat_is_carried_in_100_nm_grains_cm-1": {"50%": 81, "90%": 389}, "percent_of_heat_by_the_lowest_three_branches_in_100_nm_grains": 58, "lattice_thermal_diffusivity_mm2_per_s": 0.72, "isochoric_heat_capacity_MJ_per_m3_K": 2.8, "heat_carriers": {"median_free_path_nm": 3.5, "median_speed_km_per_s": 2.9, "median_lifetime_ps": 1.3, "percent_of_heat_capacity_that_carries_half_the_heat": 1.6}, "frequency_below_which_heat_is_carried_cm-1": {"50%": 72, "90%": 374}, "percent_of_heat_by_frequency_cm-1": {"0 to 100": 61, "100 to 200": 19, "200 to 300": 6, "300 to 400": 5, "400 to 500": 3, "500 to 600": 0, "600 to 700": 2, "over 700": 3}, "percent_of_heat_by_branch": {"1": 16, "2": 26, "3": 21, "4": 3, "5": 2, "6": 3, "7 to 36": 29}, "modes_that_carry_the_most_heat": [{"branch": 3, "at": "q = (1/7, 0, 0)", "equivalent_wavevectors": 2, "frequency_cm-1": 55, "speed_km_per_s": 6.2, "lifetime_ps": 8.4, "percent_of_heat": 3.0}, {"branch": 3, "at": "q = (0, 0, 1/11)", "equivalent_wavevectors": 2, "frequency_cm-1": 50, "speed_km_per_s": 6.2, "lifetime_ps": 6.6, "percent_of_heat": 2.5}, {"branch": 2, "at": "q = (1/7, 0, −1/11)", "equivalent_wavevectors": 2, "frequency_cm-1": 25, "speed_km_per_s": 4.5, "lifetime_ps": 14, "percent_of_heat": 2.4}, {"branch": 3, "at": "q = (0, 1/5, 0)", "equivalent_wavevectors": 2, "frequency_cm-1": 32, "speed_km_per_s": 5.4, "lifetime_ps": 10, "percent_of_heat": 2.0}, {"branch": 3, "at": "q = (0, 1/5, 1/11)", "equivalent_wavevectors": 4, "frequency_cm-1": 58, "speed_km_per_s": 5.7, "lifetime_ps": 4.1, "percent_of_heat": 2.0}, {"branch": 2, "at": "q = (0, 1/5, 0)", "equivalent_wavevectors": 2, "frequency_cm-1": 17, "speed_km_per_s": 3.0, "lifetime_ps": 26, "percent_of_heat": 1.6}, {"branch": 2, "at": "q = (0, 1/5, 1/11)", "equivalent_wavevectors": 4, "frequency_cm-1": 32, "speed_km_per_s": 3.1, "lifetime_ps": 11, "percent_of_heat": 1.6}, {"branch": 3, "at": "q = (1/7, 1/5, 0)", "equivalent_wavevectors": 4, "frequency_cm-1": 61, "speed_km_per_s": 5.6, "lifetime_ps": 3.3, "percent_of_heat": 1.6}], "heat_capacity_weighted_anharmonic_linewidth_percent_of_frequency": 6.3, "cubic_forces_at_classical_thermal_displacements_percent_of_harmonic": 20, "four_phonon_percent_of_heat_carrying_phonons_scattering": 28, "tunnelling_percent_of_conductivity": 31}, "structure": {"cell": {"a": 7.382, "b": 11.471, "c": 5.237, "beta": 132.08}, "sites": [["Pr", "4e", 0, 0.1281, 0.25], ["Nb", "4e", 0, 0.6097, 0.25], ["O", "8f", 0.1516, 0.2932, 0.6595], ["O", "8f", 0.2419, 0.4658, 0.1787]], "relaxed_in": "r²SCAN", "starting_structure": "a calculated one from the Materials Project"}, "ground_state": {"method": "r²SCAN", "program": "our DFT code", "energy_above_hull_meV_per_atom": 0, "magnetic_order_without_4f_moments": "none"}, "notes_on_the_results": {"notes": ["The conductivity would be 32% higher without four-phonon scattering, and 1% lower in the relaxation-time approximation.", "Our own correction for the longest sound waves, which phono3py's mesh samples poorly, gives 9% of the conductivity.", "The grains' walls are taken to scatter every phonon. The conductivity in grains includes 0.62 W/(m K) of tunnelling, which was calculated again with the walls' scattering added to the modes' widths. The values by axis within one grain include tunnelling.", "Tunnelling isn't calculated again for the mean values without four-phonon scattering and with one isotope of each element, but is held at 0.62 W/(m K).", "By the fitted force constants, the lowest optical mode at Γ is 97 cm⁻¹, with 87% of its kinetic energy on O (80% on O2); and the lowest mode of the waves that double the cell, at q = (1/2, 1/2, 0), is 46 cm⁻¹, with 39% of its kinetic energy on Pr, 33% on Nb and 27% on O (19% on O2). A mode can be low because its atoms are heavy, so these shares needn't show which atom is held most loosely.", "At 600 K its phonons are strongly damped. Heat then also shifts their frequencies, which is left out, and can change the value by a third or more.", "A separate calculation of its harmonic spectrum, by frozen waves, found no imaginary mode at its own wavevectors."]}, "run_times": {"this_property": ["Drawing of randomly displaced supercells: 2 s on 4 vCPUs (AMD EPYC).", "Our DFT code, r²SCAN single point, 96 runs: from 13 s (36 atoms, 4 k-points) to 38 s (48 atoms, 2×2×2 k-mesh) on 4 vCPUs, summing to 43 min.", "Our DFT code, r²SCAN single point, 26 runs: from 10 s (36 atoms, 18 k-points) to 20 s (60 atoms, 12 k-points) on 16 vCPUs (AMD EPYC), summing to 5.9 min.", "Our DFT code, r²SCAN DFPT permittivity and Born charges with their ground state (12 atoms, 60 k-points): 59 s on 16 vCPUs (AMD EPYC).", "phono3py and FourPhonon, phonon Boltzmann transport with three-phonon scattering and randomly sampled four-phonon processes, after a fit of force constants to given forces (12 atoms, 770 three-phonon q-points): 7.0 min on 16 vCPUs (Intel Xeon).", "Together these used 6.6 vCPU-hours."]}}